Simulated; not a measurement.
{"formula": "NaFePO4", "space_group": "Pnma", "property": "altermagnetism and spin splitting", "method": {"name": "r²SCAN+U (U = 2.5 eV on Fe)", "program": "dft", "known_error": "Its classing of a given order agreed with a second analysis for all 137 antiferromagnets in our tests, and r²SCAN overstated the largest splitting by 40% in the one metal that we set against photoemission (Yang et al., arXiv:2405.12575)."}, "notes": ["These values belong to the calculated collinear order, which may well not be the real one, and another order would have others.", "A mean splitting is over a k-mesh with points where symmetry allows no splitting, which in our tests made it typically 5% too low, and can hide most of a small one.", "The remaining notes are on the crystal's structure and ground state.", "In our tests on oxides, the gap in r²SCAN with a U missed measured ones by 0.5 eV on average, and was about as often too wide as too narrow.", "r²SCAN+U can choose the wrong magnetic order, or give one to a crystal that really has none."], "caution": "Some of these results are doubtful; see the notes after them.", "values": {"is_altermagnet": true, "largest_spin_moment_within_a_sphere_μB": 3.41, "wave_type": "d", "mean_splitting_in_the_top_1_eV_of_filled_states_eV": 0.001, "mean_splitting_in_the_bottom_1_eV_of_empty_states_eV": 0.007, "largest_splitting_in_those_filled_states_eV": 0.014, "is_clearly_below_other_sorts_of_order": false, "best_other_order_less_best_altermagnet_meV_per_magnetic_atom": -0.3}, "structure": {"cell": {"a": 9.005, "b": 6.854, "c": 5.034}, "sites": [["Na", "4c", 0.1499, 0.25, 0.4707], ["Fe", "4a", 0, 0, 0], ["P", "4c", 0.3245, 0.25, 0.9664], ["O", "4c", 0.1519, 0.25, 0.9557], ["O", "4c", 0.3838, 0.25, 0.2543], ["O", "8d", 0.1204, 0.5673, 0.3203]], "relaxed_in": "r²SCAN+U (U = 2.5 eV on Fe)", "starting_structure": "a measured one from the Crystallography Open Database"}, "ground_state": {"method": "r²SCAN+U", "program": "dft", "energy_above_hull_meV_per_atom": 0, "magnetic_order": "antiferromagnetic"}, "notes_on_the_results": {"notes": ["In the calculated order, spins are parallel out to 5.03 Å, and opposed in all of the Fe–Fe pairs at 5.16 Å and in none at 6.09 Å. The real crystal's pattern can be another.", "It is an altermagnet, of d-wave type. No translation or inversion takes one spin's atoms to the other's, but a twofold screw rotation does. So the two spins' bands are split, with a sign that changes across two surfaces through Γ. Of the orders that were searched, the best that isn't an altermagnet lies within 0.5 meV per Fe of it, which is too close to rank. An order that alternates from cell to cell is no altermagnet. For each of the 7 distinct ways to double the cell, the one that is most like this order was also run, with no atom moved from this order's own relaxed structure. The lowest of those, which alternates across the (001) planes, lies within 0.5 meV per Fe of it, which is too close to rank. The energy that is given for the best other order counts the lowest of the doubled cells too.", "The splittings leave out spin–orbit coupling, and are between each band and the same band of the other spin at its k-point. The largest splitting found in the top 1 eV of the filled states is 0.014 eV, between −0.94 and −0.92 eV from the valence top, at a point near k = (0.25, 0, 0.14). Bands are paired in order of energy, which understates a splitting where they cross. Here k is in the reciprocal axes of the conventional cell.", "The remaining notes are on the crystal's structure and ground state.", "The lowest calculated mixture of competing phases rests on the fitted energy of Fe, with which that metal's compounds are usually off by 0.1 eV for each of its atoms, and seldom by over 0.3. Alloys and other metal-rich compounds of Fe are left out in r²SCAN+U, and one of them might lower the mixture."]}, "run_times": {"this_property": ["r²SCAN+U single point, 8 runs (spin-polarised): from 28 s (28 atoms, 96 k-points) to 60 s (56 atoms, 48 k-points) on 16 vCPUs (AMD EPYC), summing to 6.3 min."]}}